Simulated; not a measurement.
{"material": "amorphous SiO₂/largely crystalline HfO₂ with an oxide layer of 75% Mg and 25% Sr", "family": "dipole layers between amorphous silica and largely crystalline hafnia", "design": {"dopant": "Sr", "codopant": "Mg", "share": 75}, "added_cations_1e14_per_cm2": {"Mg": 5.44, "Sr": 1.81}, "method": "Learned potentials made this structure. NEP89 quenched the two films, and PET-MAD relaxed them, and then, with every mass set to 25 u, melted the middle of the stack at 5000 K, held it at 3200 K for 4.5 ps, cooled it to 1400 K in 9 ps and then to 100 K, and relaxed it. r²SCAN at 500 eV (PAW, Γ point, dipole correction) then relaxed it for up to 12 steps, towards 0.12 eV/Å. Atoms tagged 0 stayed where the potentials put them, and those tagged 2 moved as one body. The undoped stacks' and crystalline oxides' values were calculated beforehand in the DFT code, with the same PAW files. A threshold shift is the vacuum step of a blank, which is the same stack with a layer of HfO₂, less this stack's.", "check_against_measurements": "This method missed its check: for six elements, differences between mean shifts were 0.32 V off, where 0.25 was allowed and predicting no change gives 0.44. That supports a large change's direction, and not its size. The other quantities are unchecked. Measured with Sr alone, in other stacks: the most negative of five caps of unknown dose (Kirsch et al., Applied Physics Letters, 2008), whose shifts were 0.25 to 0.6 V in size (Sivasubramani et al., VLSI Symposium 2007).", "limits": "There is no silicon channel, gate metal or fixed charge, and the layer was put at the interface by hand. The potentials have no explicit long-range electrostatics. PET-MAD's energies favour large dipoles more than r²SCAN's do, so it probably exaggerates differences between layers. The slab's free faces can set its gap. The melt's height is fixed by an assumed volume for each oxide, which the added thickness mostly repeats.", "note": "This is one small glass. Its step scatters from glass to glass by 0.6 to 1.2 V, depending on the layer, so only the mean of many is a prediction. A state's shares are as the DFT code divides it among the atoms, and another division would give other shares.", "zero_of_the_shifts": "The blank only adds HfO₂ to HfO₂, which should shift nothing, yet its vacuum step lies 0.26 ± 0.05 V from that of the stack with no layer, for an unknown cause. So the zero of these shifts is unsure by about that much, and those from the blank were mostly more negative than the measured ones.", "threshold_shift_of_all_cells_V": {"mean": -0.595, "standard_error": 0.08, "cells": 128, "mean_from_the_stack_with_no_layer": -0.33}, "r2SCAN": {"vacuum_step_hafnia_less_silica_eV": -2.077, "slab_gap_eV": 3.38, "highest_filled_state_shares": {"O": 0.94, "Si": 0.04, "Hf": 0.0, "Sr": 0.01, "Mg": 0.0}, "lowest_empty_state_shares": {"O": 0.39, "Si": 0.0, "Hf": 0.61, "Sr": 0.0, "Mg": 0.0}, "threshold_shift_V": 1.101, "largest_force_left_eV_per_angstrom": 0.055, "dopants": {"Mg": {"effective_coordination_number": 4.58, "oxygen_bond_angstrom": 2.038, "share_of_its_oxygens_on_Si": 0.45, "share_of_its_oxygens_on_Hf": 0.65}, "Sr": {"effective_coordination_number": 3.79, "oxygen_bond_angstrom": 2.419, "share_of_its_oxygens_on_Si": 0.67, "share_of_its_oxygens_on_Hf": 0.56}}, "Si_O_Si_bridges": 42, "oxygens_on_one_Si": 12, "O_O_bonds": 0}, "structure_from_the_learned_potentials": {"cell_angstrom": [10.5, 10.5, 28.0], "elements": "O O O O O O Si O Si Si Si O O O O O Si Si Si O O O O O O Si Si Si O O O Si O O O O Si O O O O Si O O O O Si Si O O Si Si O O Si O O O O O Si Si Si Si O O O Si O O O Si O O Hf O O Hf O Hf O O O Hf O Hf O O O O Hf O Hf Hf Hf Hf O O O O O O Hf O O O Hf O Hf O O O O Hf O O Hf Hf O O O Hf O O Hf O Hf O O O Hf Hf O O O Hf Hf O O O O Hf O O O O O Sr O Mg O O Sr O Mg Mg Mg O Mg Mg", "tags": "1011100110110100010100100110001000010111100100001000111100111110010101012111221222212211122121112112112221111211222212122112211221112212211122211111111111111111", "positions_angstrom": [[7.892, 2.709, 9.666], [5.072, 6.774, 6.453], [5.762, 5.902, 9.812], [8.534, 1.861, 12.099], [1.539, 8.43, 11.804], [7.881, 7.636, 6.116], [1.552, 8.604, 6.459], [5.952, 8.414, 10.814], [4.209, 5.515, 9.765], [4.148, 9.952, 6.291], [8.364, 0.218, 11.838], [3.422, 6.648, 10.658], [2.979, 3.093, 6.361], [3.634, 2.17, 12.424], [3.766, 5.393, 8.183], [9.77, 1.144, 8.548], [4.413, 2.364, 6.592], [4.912, 7.629, 15.384], [8.202, 1.289, 8.952], [4.017, 4.059, 10.5], [1.189, 4.68, 7.942], [5.832, 3.13, 6.284], [1.53, 0.553, 12.233], [2.469, 7.542, 7.323], [9.342, 5.638, 5.395], [1.935, 6.876, 11.28], [2.216, 1.732, 13.129], [9.357, 4.074, 5.842], [6.7, 7.83, 8.308], [0.802, 9.751, 7.322], [1.043, 6.592, 9.937], [0.252, 5.694, 8.803], [4.373, 0.968, 5.744], [9.897, 6.681, 7.803], [2.63, 5.498, 5.86], [8.042, 6.853, 10.421], [3.447, 0.871, 8.745], [7.332, 10.267, 13.005], [0.605, 9.904, 9.917], [6.042, 2.506, 11.507], [7.97, 4.392, 11.725], [7.42, 2.819, 6.564], [1.883, 1.278, 8.562], [5.346, 6.538, 14.257], [0.444, 3.66, 5.754], [4.423, 2.023, 8.18], [1.805, 4.212, 6.486], [0.62, 0.262, 8.562], [5.996, 8.773, 15.733], [3.784, 10.035, 7.884], [9.432, 7.019, 6.263], [6.34, 7.835, 6.73], [2.6, 1.131, 14.594], [9.746, 4.932, 9.874], [6.569, 7.34, 9.866], [9.683, 6.173, 12.371], [8.34, 2.939, 5.156], [7.462, 1.465, 7.497], [3.286, 4.888, 14.89], [3.757, 0.551, 10.257], [4.617, 3.276, 11.777], [8.867, 5.648, 11.07], [4.81, 4.997, 14.355], [3.541, 6.37, 6.908], [8.438, 3.956, 7.24], [7.946, 0.199, 10.214], [2.795, 9.296, 5.586], [7.594, 2.907, 11.218], [5.598, 9.187, 6.166], [9.74, 9.78, 12.113], [0.24, 7.899, 5.719], [0.8, 9.839, 11.483], [7.755, 3.105, 20.826], [3.565, 1.372, 19.144], [2.29, 6.573, 18.605], [6.684, 5.186, 18.231], [7.754, 10.106, 20.827], [3.916, 1.352, 21.323], [5.766, 4.293, 15.479], [1.251, 6.601, 22.418], [7.798, 1.354, 22.783], [10.283, 6.603, 21.024], [10.282, 3.102, 21.026], [7.72, 3.321, 18.707], [2.545, 4.851, 22.794], [1.251, 3.101, 22.419], [3.768, 4.989, 19.018], [3.548, 8.321, 19.17], [0.968, 1.273, 18.807], [7.798, 4.853, 22.781], [6.505, 3.1, 22.413], [3.532, 3.023, 17.036], [9.168, 4.852, 21.311], [2.17, 2.925, 18.668], [4.957, 4.673, 17.376], [7.656, 9.861, 18.788], [0.105, 1.351, 22.839], [0.917, 2.917, 16.845], [3.51, 8.252, 14.865], [5.359, 1.35, 22.844], [8.998, 4.855, 19.232], [8.963, 1.187, 15.33], [1.251, 10.1, 22.419], [0.104, 4.852, 22.84], [2.505, 6.605, 20.837], [9.335, 6.649, 17.158], [10.467, 4.881, 16.964], [10.233, 4.787, 15.019], [7.547, 10.169, 15.124], [10.281, 10.101, 21.028], [1.138, 8.27, 18.275], [3.472, 10.146, 17.083], [5.029, 10.101, 21.031], [6.505, 6.6, 22.412], [2.546, 1.354, 22.796], [5.358, 8.35, 22.844], [4.842, 1.28, 17.179], [9.168, 1.352, 21.311], [0.778, 10.283, 16.715], [2.503, 3.106, 20.836], [7.756, 6.605, 20.826], [8.017, 6.67, 18.727], [9.057, 8.384, 19.27], [2.546, 8.354, 22.793], [3.918, 8.351, 21.322], [1.617, 6.145, 16.711], [10.192, 8.457, 16.49], [5.358, 4.851, 22.844], [7.797, 8.353, 22.781], [8.879, 3.311, 17.078], [2.151, 10.044, 18.632], [9.958, 1.356, 17.121], [0.104, 8.35, 22.841], [5.029, 3.101, 21.031], [4.612, 6.794, 16.824], [6.505, 10.1, 22.413], [9.169, 8.351, 21.311], [1.19, 4.78, 18.782], [5.883, 0.023, 18.285], [6.644, 8.087, 18.555], [5.03, 6.6, 21.03], [3.916, 4.851, 21.323], [2.503, 10.107, 20.837], [5.92, 2.851, 17.989], [8.657, 1.379, 18.924], [8.827, 8.58, 14.907], [0.854, 8.2, 14.878], [4.874, 10.033, 11.908], [1.344, 3.04, 13.436], [0.479, 4.79, 13.216], [8.681, 9.915, 17.066], [6.081, 1.05, 15.635], [8.013, 3.326, 14.741], [5.042, 4.349, 12.909], [2.204, 6.686, 14.784], [9.926, 7.906, 13.43], [4.965, 8.693, 17.839], [1.831, 6.099, 12.699], [2.284, 3.139, 15.376], [2.33, 9.804, 15.398]]}, "structure_after_r2SCAN": {"cell_angstrom": [10.5, 10.5, 28.0], "elements": "O O O O O O Si O Si Si Si O O O O O Si Si Si O O O O O O Si Si Si O O O Si O O O O Si O O O O Si O O O O Si Si O O Si Si O O Si O O O O O Si Si Si Si O O O Si O O O Si O O Hf O O Hf O Hf O O O Hf O Hf O O O O Hf O Hf Hf Hf Hf O O O O O O Hf O O O Hf O Hf O O O O Hf O O Hf Hf O O O Hf O O Hf O Hf O O O Hf Hf O O O Hf Hf O O O O Hf O O O O O Sr O Mg O O Sr O Mg Mg Mg O Mg Mg", "tags": "1011100110110100010100100110001000010111100100001000111100111110010101012111221222212211122121112112112221111211222212122112211221112212211122211111111111111111", "positions_angstrom": [[7.914, 2.727, 9.622], [5.072, 6.774, 6.453], [5.764, 5.861, 9.803], [8.509, 1.83, 12.019], [1.584, 8.448, 11.738], [7.881, 7.636, 6.116], [1.552, 8.604, 6.459], [5.935, 8.37, 10.812], [4.208, 5.491, 9.744], [4.148, 9.952, 6.291], [8.315, 0.194, 11.739], [3.429, 6.629, 10.631], [2.979, 3.093, 6.361], [3.623, 2.164, 12.338], [3.766, 5.393, 8.183], [9.77, 1.144, 8.548], [4.413, 2.364, 6.592], [4.74, 7.73, 15.051], [8.202, 1.289, 8.952], [3.961, 3.999, 10.367], [1.189, 4.68, 7.942], [5.832, 3.13, 6.284], [1.483, 0.548, 12.161], [2.469, 7.542, 7.323], [9.342, 5.638, 5.395], [1.936, 6.892, 11.216], [2.184, 1.764, 12.99], [9.357, 4.074, 5.842], [6.7, 7.83, 8.308], [0.802, 9.751, 7.322], [1.037, 6.625, 9.891], [0.252, 5.694, 8.803], [4.373, 0.968, 5.744], [9.897, 6.681, 7.803], [2.63, 5.498, 5.86], [8.032, 6.838, 10.34], [3.447, 0.871, 8.745], [7.22, 10.243, 12.821], [0.579, 9.858, 9.876], [6.031, 2.5, 11.424], [7.962, 4.375, 11.69], [7.42, 2.819, 6.564], [1.883, 1.278, 8.562], [5.233, 6.656, 13.933], [0.444, 3.66, 5.754], [4.423, 2.023, 8.18], [1.805, 4.212, 6.486], [0.62, 0.262, 8.562], [5.8, 8.881, 15.427], [3.784, 10.035, 7.884], [9.432, 7.019, 6.263], [6.34, 7.835, 6.73], [2.524, 1.211, 14.477], [9.763, 4.909, 9.864], [6.545, 7.313, 9.845], [9.634, 6.206, 12.274], [8.34, 2.939, 5.156], [7.462, 1.465, 7.497], [3.265, 4.97, 14.71], [3.747, 0.539, 10.255], [4.589, 3.239, 11.639], [8.831, 5.638, 11.0], [4.758, 5.102, 14.088], [3.541, 6.37, 6.908], [8.438, 3.956, 7.24], [7.912, 0.169, 10.136], [2.795, 9.296, 5.586], [7.576, 2.897, 11.158], [5.598, 9.187, 6.166], [9.696, 9.762, 12.038], [0.24, 7.899, 5.719], [0.771, 9.815, 11.434], [7.536, 3.163, 20.456], [3.354, 1.415, 18.779], [2.117, 6.626, 18.271], [6.444, 5.234, 17.927], [7.535, 10.164, 20.456], [3.697, 1.41, 20.953], [5.743, 4.439, 15.204], [1.032, 6.658, 22.048], [7.579, 1.412, 22.413], [10.064, 6.66, 20.654], [10.063, 3.16, 20.656], [7.48, 3.378, 18.352], [2.326, 4.909, 22.424], [1.032, 3.158, 22.049], [3.574, 5.042, 18.675], [3.353, 8.384, 18.826], [0.762, 1.341, 18.521], [7.579, 4.911, 22.411], [6.286, 3.158, 22.043], [3.339, 3.094, 16.711], [8.949, 4.91, 20.94], [1.973, 2.985, 18.342], [4.74, 4.728, 17.011], [7.424, 9.93, 18.447], [-0.114, 1.409, 22.469], [0.73, 2.979, 16.571], [3.362, 8.354, 14.467], [5.14, 1.408, 22.474], [8.79, 4.914, 18.852], [8.827, 1.237, 15.032], [1.032, 10.158, 22.049], [-0.115, 4.91, 22.47], [2.286, 6.662, 20.467], [9.126, 6.695, 16.829], [10.247, 4.926, 16.72], [10.075, 4.768, 14.772], [7.395, 10.237, 14.89], [10.062, 10.159, 20.657], [0.944, 8.306, 17.964], [3.288, 10.17, 16.753], [4.81, 10.159, 20.661], [6.286, 6.658, 22.042], [2.326, 1.412, 22.425], [5.139, 8.408, 22.474], [4.624, 1.342, 16.754], [8.949, 1.409, 20.941], [0.604, 10.345, 16.453], [2.284, 3.164, 20.466], [7.537, 6.663, 20.456], [7.773, 6.726, 18.362], [8.838, 8.439, 18.892], [2.327, 8.411, 22.422], [3.698, 8.409, 20.951], [1.445, 6.139, 16.404], [9.998, 8.526, 16.27], [5.139, 4.909, 22.474], [7.578, 8.41, 22.41], [8.678, 3.344, 16.762], [1.952, 10.119, 18.287], [9.772, 1.428, 16.838], [-0.115, 8.408, 22.471], [4.81, 3.159, 20.661], [4.385, 6.898, 16.474], [6.286, 10.158, 22.043], [8.95, 8.409, 20.94], [0.989, 4.844, 18.494], [5.69, 0.116, 17.878], [6.421, 8.162, 18.202], [4.81, 6.658, 20.659], [3.697, 4.908, 20.952], [2.284, 10.165, 20.466], [5.701, 2.902, 17.6], [8.446, 1.445, 18.609], [8.632, 8.615, 14.698], [0.688, 8.247, 14.678], [4.72, 9.87, 11.93], [1.303, 3.083, 13.211], [0.384, 4.788, 13.013], [8.513, 10.016, 16.78], [5.908, 1.151, 15.255], [7.882, 3.377, 14.433], [4.994, 4.405, 12.678], [2.074, 6.749, 14.554], [9.732, 7.914, 13.28], [4.75, 8.795, 17.488], [1.772, 6.087, 12.601], [2.109, 3.276, 15.123], [2.127, 9.839, 15.106]]}, "run_times": ["melt and quench of 2 cells with the learned potential PET-MAD, 64 runs (160 atoms): 2,382 to 5,599 s each on 4 vCPUs (AMD EPYC, Intel Xeon).", "r²SCAN relaxation, 128 runs (160 atoms): 110 to 929 s each on 16 vCPUs (AMD EPYC, Intel Xeon).", "HSE06 single point, 4 runs (160 atoms): 426 to 671 s each on 16 vCPUs (AMD EPYC)."]}